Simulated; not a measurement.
{"formula": "NbAu2", "space_group": "P6/mmm", "property": "surface energy and work function", "of": {"face": "(0 0 0 1)", "terminations": ["Nb, with 2 Au at 1.37 Å beneath it as cut", "2 Au, with Nb at 1.37 Å beneath it as cut"]}, "method": {"name": "r²SCAN on a slab", "program": "dft", "known_error": "In our r²SCAN tests, work functions were 0.2 eV too low on average and up to 0.7 (37 faces of 16 crystals), and five elements' mean surface energies within 21% of measurement; compounds' are untested."}, "notes": ["The surface stress is rough: in our test on one face of a metal, it went from 0.8 to 1.9 N/m with the mesh and the thickness.", "The cut breaks 31.9 Nb–Au (3.02 Å), 10.6 Au–Au (2.74 Å) and 5.3 Nb–Nb (2.74 Å) bonds per nm², for the two new faces together.", "The slab's two sides differ, so its energy and stress are their means, and any pair of numbers is in the order of the terminations.", "The slab is bare and stoichiometric. A learned potential (PET-OMat) chose its cut and starting positions, from which r²SCAN relaxed it, with its middle held. A reconstruction may have been missed, and no other thickness was tried.", "The values leave out spin–orbit coupling."], "caution": "The crystal's structure or ground state is in some doubt; see the notes after the results.", "structure": {"cell": {"a": 4.662, "c": 2.743}, "sites": [["Nb", "1a", 0, 0, 0], ["Au", "2d", "1/3", "2/3", 0.5]], "relaxed_in": "r²SCAN", "starting_structure": "a measured one from the Crystallography Open Database", "slab": {"atoms": 18, "thickness_A": 16.5, "surface_cell": {"a": 4.66, "b": 4.66, "gamma": 120.0}}}, "values": {"mean_surface_energy_J_per_m2": 1.72, "work_function_eV": [3.77, 5.17], "mean_tensile_surface_stress_averaged_over_directions_N_per_m": 1.7, "outer_atoms_move_out_from_slab_middle_A": [{"Nb": -0.29}, {"Au": 0.08}]}, "ground_state": {"method": "r²SCAN", "program": "dft", "energy_above_hull_meV_per_atom": 0, "magnetic_order": "none"}, "notes_on_the_results": {"notes": ["Another cut of this face gives 1.63 J/m².", "The remaining notes are on the crystal's structure and ground state.", "Learned potentials relaxed some other structures of this formula and put them higher, and DFT didn't calculate them, so one may still be lower."]}, "run_times": {"this_property": ["The learned potential PET-OMat, screening and relaxations of candidate slabs, 4 runs (at most 112 atoms): from 21 s (1 face) to 80 s (11 faces) on 16 vCPUs (AMD EPYC), summing to 2.5 min.", "r²SCAN relaxation in a fixed cell, 4 runs (cell with vacuum): from 41 s (12 atoms, 112 k-points, 3 steps) to 4.8 min (36 atoms, 40 k-points, 5 steps) on 16 vCPUs, summing to 8.2 min.", "r²SCAN single point, 4 runs: from 14 s (6 atoms, 2,016 k-points) to 1.7 min (36 atoms, 84 k-points, cell with vacuum) on 16 vCPUs, summing to 3.0 min.", "r²SCAN single point, 4 runs: from 7 s (3 atoms, 3,456 k-points) to 99 s (18 atoms, 144 k-points, cell with vacuum) on 4 vCPUs, summing to 2.5 min.", "Together these used 3.8 vCPU-hours.", "These runs were for 4 cuts of its faces together."]}}